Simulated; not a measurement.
{"formula": "YPd2GaSi", "space_group": "P4/nmm", "property": "optical response and colour of a metal", "method": {"name": "r²SCAN", "program": "dft", "known_error": "In our tests on 21 metals, its reflectance near 633 nm missed the measured one by 4 percentage points in the median, but by 19 to 28 in copper, TiN and AuAl₂, and in an earlier test by 38 in VN."}, "notes": ["The spectrum is that of independent particles, without local fields or spin–orbit coupling. The free electrons' damping isn't calculated, but taken as 0.1 eV. The transitions between bands are smeared by 0.1 eV, and their lifetimes, which would smooth peaks and dips, are left out.", "A reflectance is a flat surface's at normal incidence, and the colour is that of its mirror reflection in daylight. They and ε are means over polarisations. The film is free-standing and has that mean ε, and the sunlight is AM1.5G. The sphere is far smaller than the wavelength, and a value for a range is a mean over photon energy.", "The lowest plasmon is taken as the first energy at which ε₁ rises through zero with an ε₂ under 2, or under 5 if that zero is sharp. The strongest peak of energy loss can lie far higher. Over 8 eV ε₁ often grazes zero, so the plasmon can be many eV wide, and another zero could have counted. Its energy hasn't been tested against measurement."], "structure": {"origin_choice": 2, "cell": {"a": 4.14, "c": 10.29}, "sites": [["Y", "2c", 0.25, 0.25, 0.2475], ["Pd", "2a", 0.75, 0.25, 0], ["Pd", "2c", 0.25, 0.25, 0.6438], ["Ga", "2b", 0.75, 0.25, 0.5], ["Si", "2c", 0.25, 0.25, 0.8714]], "relaxed_in": "r²SCAN", "starting_structure": "a calculated one from the Open Quantum Materials Database"}, "values": {"unscreened_plasma_energy_of_free_electrons_eV": 5.17, "least_unscreened_plasma_energy_over_polarisations_eV": 4.21, "polarisation_of_plasmon_and_onset": "across c", "lowest_plasmon_eV": 14.88, "interband_onset_eV": null, "reflectance_percent": {"450 nm": 41, "550 nm": 55, "633 nm": 61, "650 nm": 62}, "permittivity_at_633_nm": {"ε1": -6.3, "ε2": 10}, "interband_ε2": {"0.5 eV": 103, "0.75 eV": 46, "1 eV": 24, "1.25 eV": 16, "1.5 eV": 14, "2 eV": 9.9, "3 eV": 5.9, "5 eV": 7.4}, "plasmonic_quality_−ε1/ε2_at_633_nm": 0.61, "colour_CIELAB": {"L*": 79, "a*": -1, "b*": 13, "C*": 14}, "sunlight_absorbed_by_an_opaque_piece_percent": 35, "daylight_through_a_10_nm_film_percent": 40, "width_of_hyperbolic_range_eV": 0.0, "absorption_of_a_small_sphere_in_water_um2_per_um3": {"400 to 700 nm": 30, "700 to 1350 nm": 5.5}, "mean_interband_ε2_from_800_to_2500_nm": 34}, "ground_state": {"method": "r²SCAN", "program": "dft", "energy_above_hull_meV_per_atom": 0, "magnetic_order": "none"}, "notes_on_the_results": {"notes": ["The free electrons' plasma energy is 5.17 eV (5.6 across c and 4.2 along c). The plasmon is given for light polarised across c, where the crystal conducts best. That polarisation's ε₁ first rises through zero at 3.16 eV, but with an ε₂ of 5.6 that is too damped to count as a plasmon. The lowest zero that is sharp, or has little loss, is the plasmon at 14.88 eV. By axis, the lowest plasmons are: none under 8 eV (a zero at 3.16 eV is too damped) across c and 2.70 eV along c.", "Up to 8 eV, the mean ε₂ of the transitions between bands has a local peak of 10 at 4.1 eV. For light polarised across c, the ε₂ of the transitions between bands is already over 1 at 0.3 eV, the lowest energy that is looked at, so no onset is given. A clear window, in which it stays under 1 just above the plasmon, is looked for only where the plasmon lies under 5 eV.", "At 633 nm, by axis, ε is −4.3 + 12i across c and −10 + 6.5i along c. Depending on the polarisation, it reflects 54% across c and 75% along c, a contrast of 21 points.", "Between 0.5 and 5 eV, a small sphere of it in water absorbs with its most prominent peak at 2.76 eV, where its cross-section for each volume is 40 μm² per μm³ and ε is −3.4 + 6.9i for the polarisation that absorbs most. By 5 eV that cross-section has risen further, to 58. The sphere's plasmon needs ε₁ near −3.5 and a small ε₂.", "From 4.71 eV to 6.39 eV, ε₁ is negative for one polarisation and positive for another, and that is the widest of several such stretches. But to count as hyperbolic it has to be larger in size than ε₂ in both, and no such range is 0.05 eV wide. Within that stretch it comes nearest at 6.04 eV, where ε is 1.5 + 5.9i across c and −1.5 + 4.8i along c."]}, "run_times": {"this_property": ["r²SCAN single point with independent-particle optics (10 atoms, 384 k-points, 83 empty bands, k·p interpolation between the k-points): 23 min on 4 vCPUs (AMD EPYC)."]}}